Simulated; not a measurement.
{"formula": "Tl3Pu3TiS8", "space_group": "R-3m", "property": "band gap", "method": {"name": "HSE06, without phonons or spin–orbit coupling", "program": "dft", "known_error": "We have no test on such magnets, and in our tests on four magnetic dioxides of actinides HSE06 missed the measured gap by 0.3 eV on average."}, "notes": ["Whether the gap is direct is judged in the zone of the magnetic cell, which is twice as large as the crystal's primitive cell and folds its bands.", "Spin–orbit coupling, which is left out, may narrow this gap.", "In our tests on 202 insulators with thallium, it took 0.15 eV off the gap in the median, and up to 1.0.", "HSE06 with spin–orbit coupling isn't set up here for magnets.", "The remaining notes are on the crystal's structure and ground state.", "A partly filled 5f shell has several states in r²SCAN, and a calculation can end in one that is up to 0.1 eV per atom above the lowest, with another gap and another ranking of the magnetic orders.", "r²SCAN puts the filled 5f levels of plutonium too high and the empty ones too low, so the real gap may be much wider than r²SCAN's.", "r²SCAN+rVV10 can choose the wrong magnetic order, or give one to a crystal that really has none."], "caution": "Some of these results are doubtful; see the notes after them.", "structure": {"cell": {"a": 7.928, "c": 22.257}, "sites": [["Tl", "9d", 0.5, 0, 0.5], ["Pu", "9e", 0.5, 0, 0], ["Ti", "3a", 0, 0, 0], ["S", "6c", 0, 0, 0.2649], ["S", "18h", 0.1504, 0.8496, 0.0628]], "relaxed_in": "r²SCAN+rVV10", "starting_structure": "a calculated one from the Alexandria database"}, "values": {"band_gap_eV": 1.34, "gap_type": "direct", "least_direct_gap_eV": 1.34, "band_gap_with_spin_orbit_eV": null}, "ground_state": {"method": "r²SCAN+rVV10", "program": "dft", "energy_above_hull_meV_per_atom": 41, "band_gap_eV": 0.2, "band_gap_with_spin_orbit_eV": 0.0, "magnetic_order": "antiferromagnetic"}, "notes_on_the_results": {"notes": ["HSE06's state is the lower of two that were found with the d or f orbitals filled differently, by 5 meV per atom.", "The remaining notes are on the crystal's structure and ground state.", "The ground state's moments on plutonium are the spins alone, without the orbital moments that spin–orbit coupling brings. The real moments on plutonium, and their order, may be quite different, or they may vanish."]}, "run_times": {"this_property": ["HSE06 single point with band energies, 2 runs (30 atoms, 16 k-points, bands at 2 k-points, spin-polarised): 14 to 15 min each on 32 vCPUs (Intel Xeon).", "PBEsol+U single point, 2 runs (30 atoms, 4 k-points, spin-polarised): 27 to 92 s each on 4 vCPUs (Intel Xeon).", "PBEsol+U search for the lowest filling of the orbitals (30 atoms, 4 k-points, spin-polarised, light settings): 5.5 min on 4 vCPUs (Intel Xeon).", "Together these used 16 vCPU-hours."]}}